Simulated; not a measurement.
{"material": "amorphous Hf₀.₉B₀.₁O₁.₄₂N₀.₃₅ on Si", "family": "amorphous insulators on silicon, germanium and other cubic channels", "design": {"channel": "Si", "host": "Hf", "guest": "B", "share": 0.1, "nitrogen": 0.2}, "what": "band alignment of amorphous Hf₀.₉B₀.₁O₁.₄₂N₀.₃₅ and Si(001), as the mean of 10 stacks", "method": "A stack is periodic, with two abrupt interfaces on Si(001), and has no native oxide, interlayer, hydrogen or fixed charge. The insulator has just enough extra anions to take the electrons of the faces' cut bonds. The insulator was melted and quenched between the faces by the learned potential PET-MAD, with every mass set to 25 u, under restraints that keep the channel whole, its back bonds free of anions, the anions apart and the film unpolarised. Then r²SCAN relaxed it for up to about eight steps at one k-point, with the channel's inner planes held, and lined up the two sides by the potentials at their atoms. The insulator's edges are medians over 6 cells of the glass alone, which PET-MAD quenched and r²SCAN relaxed. They are from PBE0 with 1/ε∞ of exact exchange, in one snapshot of PET-MAD's zero-point and 300 K vibrations. The channel's edges are HSE06's at r²SCAN's lattice, with the valence edge raised as spin–orbit coupling raises r²SCAN's. The code is our DFT code, but for the channel's lattice and spin–orbit shift and the glass's ε∞, which are VASP's. The optical permittivity is from r²SCAN in VASP.", "check_against_measurements": {"summary": "This method failed its check, against internal photoemission from one group on 12 channels and photoemission from seven groups on silicon. Between channels, a change in the insulator's conduction edge over the channel's valence edge was 0.68 eV off (root mean square), where 0.5 was allowed and predicting no change gives 0.70. A change of insulator was 0.69 eV off for electrons, against 0.64, and 0.87 for holes, against 0.92. Without silica, both were about twice as far off as predicting no change. Against internal photoemission, the conduction edges of insulators other than silica lay 0.5 eV too low on silicon, on average, and 0.5 eV too high on germanium. Barriers for holes were 0.7 eV too high on average, and Al₂O₃'s and HfO₂'s on silicon 0.9 to 2.3 eV too high. Nine of the alloy channels weren't compared, SiGe among them. The channel's gap, which the barrier for electrons subtracts, is unchecked, as are the density, the permittivity and the bonds.", "properties": {}}, "caveats": ["The potential feels no long-range field, and it sets where the ions near the interface end up, and so the interface's dipole. Melting eight pairs again in r²SCAN moved their mean barriers by up to 0.7 eV, and the standard errors leave that out.", "A stack has a gap if r²SCAN gives it over 0.3 eV at its one k-point. The others are averaged in, and the mean is unsound if they are the majority.", "By our own rule, a cell is partly crystallised if its cations' strongest Bragg peak is over half a perfect crystal's. Glassy ones have 0.15 to 0.4 of it, and some lie between.", "The hybrid's gaps of these glasses can miss those of real films by about 2 eV either way. Silica's is 9.9 eV against a measured 8.9 (Afanas'ev and Stesmans, 2000)."], "against_photoemission": "This very pair wasn't compared. In the check's HfO₂ on Si, the insulator's conduction edge over the channel's valence edge is 0.65 eV below the median of 3 series of measurements (whose values span 0.1 eV), and the barrier for holes is 1.12 eV above the median of 6 series of measurements (whose values span 0.6 eV). In the check's Hf₀.₉Si₀.₁O₂ on Si, the insulator's conduction edge over the channel's valence edge is 0.25 eV below one group's measured value, and the barrier for holes is 0.63 eV above one group's measured value. Nitrogen moves the valence edge, and this design may miss by another amount.", "percent_of_stacks_with_a_gap": 90.0, "channel_gap_ev": 1.117, "values": {"electron_barrier_ev": 1.328, "hole_barrier_ev": 2.351, "insulator_gap_ev": 4.796, "density_g_cm3": 8.77, "optical_permittivity": 4.537}, "standard_errors_of_sampling": {"electron_barrier_ev": 0.124, "hole_barrier_ev": 0.136, "insulator_gap_ev": 0.059, "density_g_cm3": 0.093, "optical_permittivity": 0.055}, "standard_deviation_between_stacks_ev": 0.363, "with_the_glass_edges_from": {"r2scan": {"electron_barrier_ev": 0.73, "hole_barrier_ev": 1.665}, "hse06": {"electron_barrier_ev": 1.083, "hole_barrier_ev": 2.176}, "dielectric_dependent_pbe0_at_rest": {"electron_barrier_ev": 1.356, "hole_barrier_ev": 2.401}}, "partly_crystallised_but_counted_with_the_rest": {"stacks": "1 of 10", "cells_of_the_glass": "0 of 6"}, "definitions": "The barrier for holes is the channel's valence edge less the insulator's, and that for electrons is the insulator's conduction edge less the channel's. By our own rule, the glass's valence edge passes over one filled level for every 20 anions, which in oxides usually puts it 0.2 to 0.7 eV under the highest, and with nitrogen can put it further. Its conduction edge passes over up to as many empty levels that are spread over fewer than ten atoms.", "run_times": ["r²SCAN and HSE06 on the channel's crystal in our DFT code (8 atoms): 26 s on 16 vCPUs (Intel Xeon).", "melt, quench and vibrations of the glass with PET-MAD, 6 runs (108 atoms): 950 to 2,471 s each on 4 vCPUs (AMD EPYC, Intel Xeon).", "r²SCAN relaxation of the glass in our DFT code, 6 runs (108 atoms): 266 to 826 s each on 16 vCPUs (AMD EPYC, Intel Xeon).", "levels of the glass in our DFT code, once with HSE06 and twice with dielectric-dependent PBE0, 6 runs (108 atoms): 494 to 884 s each on 16 vCPUs (AMD EPYC, Intel Xeon).", "melt and quench of the insulator on the channel with PET-MAD, 10 runs (219 atoms): 576 to 1,188 s each on 16 vCPUs (AMD EPYC, Intel Xeon).", "r²SCAN relaxation of the stack in our DFT code, 10 runs (219 atoms): 165 to 407 s each on 16 vCPUs (AMD EPYC, Intel Xeon)."]}